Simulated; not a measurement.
{"formula": "BaNbO(IO3)5", "space_group": "Cc", "property": "band gap under pressure", "method": {"name": "r²SCAN, from cells of slightly less and more volume with the shape and atoms relaxed, at 0 K", "program": "dft", "known_error": "In our tests of r²SCAN on nine mostly stiff crystals without moments, the gap's dE/d ln V was on average 1.0 eV from the measured one and its dE/dP 7 meV per GPa, though a soft crystal's error per GPa can be many times that."}, "notes": ["The slopes leave out spin–orbit coupling, which can change them.", "The remaining notes are on the crystal's structure and ground state.", "In a wide-gap oxide of Ti, V, Nb, Ta, Mo or W, the gap in r²SCAN is typically 0 to 15% below the measured edge of absorption, by our tests."], "caution": "Some of these results are doubtful; see the notes after them.", "structure": {"cell": {"a": 14.063, "b": 7.515, "c": 14.913, "beta": 112.68}, "sites": [["Ba", "4a", -0.0006, 0.1449, -0.0001], ["Nb", "4a", 0.188, 0.472, 0.9095], ["I", "4a", 0.0381, 0.3279, 0.6674], ["I", "4a", 0.0526, 0.1569, 0.2804], ["I", "4a", 0.2553, 0.1524, 0.5734], ["I", "4a", 0.2953, 0.2955, 0.2255], ["I", "4a", 0.3488, 0.1269, 0.8843], ["O", "4a", 0.0244, 0.0926, 0.6449], ["O", "4a", 0.0656, 0.366, 0.3544], ["O", "4a", 0.1107, 0.2981, 0.8011], ["O", "4a", 0.1239, 0.1116, 0.4966], ["O", "4a", 0.1543, 0.3639, 0.9959], ["O", "4a", 0.2039, 0.3872, 0.2748], ["O", "4a", 0.214, 0.1074, 0.1671], ["O", "4a", 0.2368, 0.2898, 0.664], ["O", "4a", 0.2481, 0.0201, 0.9083], ["O", "4a", 0.2773, 0.3371, 0.4945], ["O", "4a", 0.325, 0.3568, 0.9242], ["O", "4a", 0.3789, 0.1885, 0.3373], ["O", "4a", 0.412, 0.1331, 0.1678], ["O", "4a", 0.453, 0.4401, 0.8123], ["O", "4a", 0.4576, 0.0668, 0.9925], ["O", "4a", 0.4788, 0.2376, 0.6659]], "relaxed_in": "r²SCAN", "starting_structure": "a measured one from the Crystallography Open Database"}, "values": {"gap_slope_with_pressure_meV_per_GPa": -25.6, "gap_slope_with_log_volume_eV": 0.82, "least_direct_gap_slope_with_log_volume_eV": 0.56, "hydrostatic_bulk_modulus_GPa": 32.0}, "ground_state": {"method": "r²SCAN", "program": "dft", "energy_above_hull_meV_per_atom": 0, "band_gap_eV": 3.34, "band_gap_with_spin_orbit_eV": 3.3, "magnetic_order": "none"}, "notes_on_the_results": {"notes": ["With 2% less and more volume (steps of 0.02 in ln V), and the shape and atoms relaxed, the pressure changes by +0.69 and −0.59 GPa, which is a bulk modulus of 32.0 GPa. Each 1% of volume changes a by 0.44%, b by 0.25% and c by 0.35%, and the angles too.", "The r²SCAN gap changes by −17 meV when squeezed and by +16 meV when stretched, so dE/d ln V is 0.82 eV and dE/dP is −25.6 meV per GPa.", "The least direct gap changes by −12 meV when squeezed and by +11 meV when stretched, so its dE/d ln V is 0.56 eV and its dE/dP is −17.5 meV per GPa.", "A slope of under 1 eV in the volume is within the method's error, so even its sign is unsure."]}, "run_times": {"this_property": ["r²SCAN relaxation in a fixed cell, 9 runs (46 atoms, 64 k-points): from 75 s (6 steps) to 3.6 min (8 steps) on 16 vCPUs, summing to 22 min.", "r²SCAN single point with band energies, 3 runs (46 atoms, 15 k-points, bands at 28 k-points): 31 to 43 s each on 16 vCPUs (Intel Xeon), summing to 1.8 min.", "Together these used 6.4 vCPU-hours."]}}